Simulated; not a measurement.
{"formula": "Ca2Ir2InGe3", "space_group": "Cm", "property": "plasma frequency and Fermi velocity", "method": {"name": "r²SCAN", "program": "The DFT code and BoltzTraP2 26.3.1", "known_error": "In our tests on 28 metals, its plasma frequencies missed the measured ones by 13% in the median and were mostly too high, most of all in the magnets Fe and FeSn, at 1.7 and 2.6 times the measured."}, "notes": ["BoltzTraP2 interpolated the bands from 1022 irreducible k-points. The sums over the Fermi surface are at 300 K, without spin–orbit coupling. The plasma frequency is Drude's, unscreened. All electrons are taken to have one mean free path λ, which isn't calculated. Correlations that make electrons heavier are left out."], "values": {"plasma_frequency_eV": 4.12, "rms_fermi_velocity_1e5_m_per_s": 5.81, "resistivity_times_mean_free_path_1e-16_ohm_m2": 17.9, "lowest_plasma_frequency_eV": 3.23, "highest_plasma_frequency_eV": 5.39, "resistivity_times_mean_free_path_along_best_axis_1e-16_ohm_m2": 11.2, "resistivity_times_mean_free_path_along_worst_axis_1e-16_ohm_m2": 28.0}, "structure": {"cell": {"a": 10.656, "b": 4.165, "c": 7.106, "beta": 90.57}, "sites": [["Ca", "2a", 0, 0, 0], ["Ca", "2a", 0.1388, 0, 0.5314], ["Ir", "2a", 0.2744, 0, 0.0163], ["Ir", "2a", 0.8543, 0, 0.5462], ["In", "2a", 0.436, 0, 0.3187], ["Ge", "2a", 0.4106, 0, 0.7226], ["Ge", "2a", 0.7148, 0, 0.8351], ["Ge", "2a", 0.7305, 0, 0.2314]], "relaxed_in": "r²SCAN", "starting_structure": "a calculated one from the Open Quantum Materials Database"}, "ground_state": {"method": "r²SCAN", "program": "dft", "energy_above_hull_meV_per_atom": 73, "magnetic_order": "none"}, "notes_on_the_results": {"notes": ["The plasma frequency is 5.39 eV along b, 3.38 at 8° from a and 3.23 at 8° from the normal to the ab plane, with a root mean square of 4.12. On their own k-mesh, these sums have 0.38 states per eV and atom at the Fermi level.", "The resistivity times λ is 11.2 × 10⁻¹⁶ Ω m² along b, 23.4 at 11° from a and 28.0 at 11° from the normal to the ab plane, with a harmonic mean of 17.9."]}, "run_times": {"this_property": ["r²SCAN single point with band energies, 5 runs (8 atoms, 288 k-points): from 13 s (bands at 148 k-points) to 35 s (bands at 1,022 k-points) on 16 vCPUs (AMD EPYC), summing to 1.9 min.", "BoltzTraP2, band interpolation and Boltzmann transport, 3 runs (8 atoms, 5 bands): from 5 s (148 irreducible k-points) to 7 s (1,022 irreducible k-points) on 4 vCPUs (AMD EPYC), summing to 17 s.", "Together these used 32 vCPU-minutes."]}}